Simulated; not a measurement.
{"formula": "Hf3Co2IrGa3", "space_group": "P-62m", "property": "Mössbauer parameters", "of": {"nucleus": "193Ir"}, "method": {"name": "r²SCAN", "program": "dft", "known_error": "These runs use the DFT code's usual PAW data, as the ground state did."}, "notes": ["The hyperfine field rests on the calculated magnetic order, leaves out its orbital and dipolar parts, which can be as large, and isn't given as a value. It has hardly been tested at this nucleus, and may be several times off.", "Spin–orbit coupling is left out, which can move the gradients at and beside Hf and Ir. In our tests it moved some heavy elements' by next to nothing, and Bi's in Bi₂Se₃ by over half.", "The gradients are those of the magnetic state, whose order, uneven filling of the orbitals or slight distortion can give a site a gradient or an asymmetry that the structure's symmetry forbids.", "The remaining notes are on the crystal's structure and ground state.", "r²SCAN puts the magnetic metals Cr, Fe and Co too low in energy beside many of their compounds, so one that has been made can seem unstable, most of all where that element is among its competing phases.", "r²SCAN can give a metal moments that are too large, or that the real one lacks, and can choose the wrong order."], "values": {"sites": {"Ir": {"isomer_shift_mm_per_s": 0.46, "quadrupole_splitting_mm_per_s": 6.29, "Vzz_1e21_V_per_m2": 40.8, "asymmetry": 0, "Vzz_axis": "along c", "contact_hyperfine_field_T": null}}}, "structure": {"cell": {"a": 7.07, "c": 3.265}, "sites": [["Hf", "3f", 0.3966, 0, 0], ["Co", "2d", "1/3", "2/3", 0.5], ["Ir", "1a", 0, 0, 0], ["Ga", "3g", 0.7187, 0, 0.5]], "relaxed_in": "r²SCAN", "starting_structure": "a calculated one from the Open Quantum Materials Database"}, "ground_state": {"method": "r²SCAN", "program": "dft", "energy_above_hull_meV_per_atom": 36, "magnetic_order": "ferrimagnetic"}, "notes_on_the_results": {"notes": ["The parameters are for atoms at rest. Velocities are for the γ ray of 73 keV. The splitting has the sign of eQVzz, for the ground level's tabulated quadrupole moment Q of +751 mb (Stone, IAEA, INDC(NDS)-0833, 2021).", "At Ir the calculation gives a contact hyperfine field of +57.4 T, counted as positive along the crystal's net spin moment.", "By Löwdin's projections in the DFT code, Ir's d orbitals hold 8.02 electrons, and dxy + dx²−y² − (dxz + dyz)/2 − dz² is +0.13, with z along the axis of Vzz. These counts move charge from anions to cations, so they compare only between sites with like neighbours, and to about 0.03 electron. A positive imbalance makes Vzz more positive, but uneven p orbitals, which aren't counted, often outweigh it.", "The isomer shift is against Ir metal, from the density at the nucleus by a straight line that is fitted to the measured shifts of 7 sites. So few sites make the known error itself unsure, and five of them are complex ions, which we calculated in salts of our own choice."]}, "run_times": {"this_property": ["r²SCAN single point with electric field gradients (9 atoms, 3,600 k-points, spin-polarised): 86 s on 16 vCPUs (Intel Xeon).", "r²SCAN single point with electric field gradients on a coarser k-mesh as a check (9 atoms, 1,539 k-points, spin-polarised): 94 s on 16 vCPUs (Intel Xeon).", "r²SCAN single point (9 atoms, 735 k-points, spin-polarised): 57 s on 16 vCPUs (AMD EPYC).", "Together these used 63 vCPU-minutes."]}}